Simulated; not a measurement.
{"formula": "Sr2Ag3Al4Sn", "space_group": "P-4m2", "property": "optical response and colour of a metal", "method": {"name": "r²SCAN", "program": "dft", "known_error": "In our tests on 21 metals, its reflectance near 633 nm missed the measured one by 4 percentage points in the median, but by 19 to 28 in copper, TiN and AuAl₂, and in an earlier test by 38 in VN."}, "notes": ["The spectrum is that of independent particles, without local fields or spin–orbit coupling. The free electrons' damping isn't calculated, but taken as 0.1 eV. The transitions between bands are smeared by 0.1 eV, and their lifetimes, which would smooth peaks and dips, are left out.", "A reflectance is a flat surface's at normal incidence, and the colour is that of its mirror reflection in daylight. They and ε are means over polarisations. The film is free-standing and has that mean ε, and the sunlight is AM1.5G. The sphere is far smaller than the wavelength, and a value for a range is a mean over photon energy. The dip is the lowest clear local minimum from 390 to 750 nm, and its place is only rough.", "r²SCAN puts the filled d bands of Ag too high, so any transitions from them begin too low, in a true metal by some tenths of an eV.", "The lowest plasmon is taken as the first energy at which ε₁ rises through zero with an ε₂ under 2, or under 5 if that zero is sharp. The strongest peak of energy loss can lie far higher. Over 8 eV ε₁ often grazes zero, so the plasmon can be many eV wide, and another zero could have counted. Its energy hasn't been tested against measurement."], "structure": {"cell": {"a": 4.465, "c": 11.343}, "sites": [["Sr", "2g", 0, 0.5, 0.2567], ["Ag", "1a", 0, 0, 0], ["Ag", "2g", 0, 0.5, 0.6276], ["Al", "1c", 0.5, 0.5, 0.5], ["Al", "1d", 0, 0, 0.5], ["Al", "2g", 0, 0.5, 0.8553], ["Sn", "1b", 0.5, 0.5, 0]], "relaxed_in": "r²SCAN", "starting_structure": "a calculated one from the Alexandria database"}, "values": {"unscreened_plasma_energy_of_free_electrons_eV": 4.88, "least_unscreened_plasma_energy_over_polarisations_eV": 3.82, "polarisation_of_plasmon_and_onset": "across c", "lowest_plasmon_eV": 12.03, "interband_onset_eV": null, "reflectance_percent": {"450 nm": 54, "550 nm": 58, "633 nm": 57, "650 nm": 56}, "permittivity_at_633_nm": {"ε1": -2.7, "ε2": 23}, "dip_in_reflectance": {"wavelength_nm": 480, "reflectance_percent": 52}, "interband_ε2": {"0.5 eV": 82, "0.75 eV": 54, "1 eV": 20, "1.25 eV": 12, "1.5 eV": 12, "2 eV": 22, "3 eV": 12, "5 eV": 4.6}, "plasmonic_quality_−ε1/ε2_at_633_nm": 0.12, "colour_CIELAB": {"L*": 80, "a*": 1, "b*": 3, "C*": 3}, "sunlight_absorbed_by_an_opaque_piece_percent": 37, "daylight_through_a_10_nm_film_percent": 25, "width_of_hyperbolic_range_eV": 0.0, "absorption_of_a_small_sphere_in_water_um2_per_um3": {"400 to 700 nm": 18, "700 to 1350 nm": 7.2}, "mean_interband_ε2_from_800_to_2500_nm": 33}, "ground_state": {"method": "r²SCAN", "program": "dft", "energy_above_hull_meV_per_atom": 69, "magnetic_order": "none"}, "notes_on_the_results": {"notes": ["The free electrons' plasma energy is 4.88 eV (5.3 across c and 3.8 along c). The plasmon is given for light polarised across c, where the crystal conducts best. That polarisation's ε₁ first rises through zero at 1.56 eV, but with an ε₂ of 13 that is too damped to count as a plasmon. The lowest zero that is sharp, or has little loss, is the plasmon at 12.03 eV.", "Up to 8 eV, the mean ε₂ of the transitions between bands has a local peak of 22 at 2.0 eV. For light polarised across c, the ε₂ of the transitions between bands is already over 1 at 0.3 eV, the lowest energy that is looked at, so no onset is given. A clear window, in which it stays under 1 just above the plasmon, is looked for only where the plasmon lies under 5 eV.", "At 633 nm, by axis, ε is −2.8 + 29i across c and −2.6 + 11i along c. Depending on the polarisation, it reflects 61% across c and 49% along c, a contrast of 12 points.", "The absorption of a small sphere of it in water has no strong, clear peak between 0.5 and 5 eV, but rises to 117 μm² per μm³ by 5 eV. The sphere's plasmon needs ε₁ near −3.5 and a small ε₂.", "From 2.36 eV to 2.79 eV, ε₁ is negative for one polarisation and positive for another, and that is the widest of several such stretches. But to count as hyperbolic it has to be larger in size than ε₂ in both, and no such range is 0.05 eV wide. Within that stretch it comes nearest at 2.56 eV, where ε is −5.7 + 13i across c and 2.3 + 11i along c."]}, "run_times": {"this_property": ["r²SCAN single point with independent-particle optics (10 atoms, 256 k-points, 128-point k-mesh for the optics, 128 bands, k·p interpolation between the k-points): 90 s on 4 vCPUs (AMD EPYC)."]}}